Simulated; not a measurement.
{"formula": "Fe7C3", "space_group": "Pnma", "property": "dilute substitutional solute", "of": {"solute": "Cu"}, "method": {"name": "r²SCAN supercell, relaxed in a fixed cell and corrected for its strain", "program": "dft", "known_error": "In pure non-magnetic metals, plain r²SCAN missed 22 measured heats of solution by 0.13 eV on average and up to 0.5, 32 changes of volume by 0.6 Å³ and up to 3.8, with transition metals' the worst, and 18 bindings with a vacancy by 0.07 eV and up to 0.2, and all three heats at saturation were 0.3 to 0.7 eV too high; no compound was checked; no magnet was checked in this functional."}, "notes": ["An element's sites are numbered in the order in which the structure lists them.", "The remaining notes are on the crystal's structure and ground state.", "r²SCAN puts the magnetic metals Cr, Fe and Co too low in energy beside many of their compounds, so one that has been made can seem unstable, most of all where that element is among its competing phases.", "r²SCAN can give a metal moments that are too large, or that the real one lacks, and can choose the wrong order."], "structure": {"cell": {"a": 4.502, "b": 6.856, "c": 11.815}, "sites": [["Fe", "4c", 0.0767, 0.25, 0.1271], ["Fe", "4c", 0.2521, 0.25, 0.9164], ["Fe", "4c", 0.2543, 0.25, 0.7042], ["Fe", "8d", 0.0727, 0.066, 0.3109], ["Fe", "8d", 0.25, 0.5657, 0.0208], ["C", "4c", 0.472, 0.25, 0.0633], ["C", "8d", 0.0305, 0.0274, 0.8447]], "relaxed_in": "r²SCAN", "starting_structure": "a calculated one from the Materials Project"}, "values": {"replaces": "Fe", "site": ["Fe", "4c", 0.2543, 0.25, 0.7042], "heat_of_solution_from_its_element_eV": 0.79, "chemical_potential_of_the_replaced_atom_for_that_heat_from_its_element_eV": 0.0, "heat_of_solution_at_saturation_eV": 0.79, "change_of_volume_Å3_per_solute_atom": 0.5}, "ground_state": {"method": "r²SCAN", "program": "dft", "energy_above_hull_meV_per_atom": 189, "magnetic_order": "ferromagnetic"}, "notes_on_the_results": {"notes": ["One atom of Cu took the place of one of Fe or C in a ferromagnetic supercell of 80 atoms that repeats every 8.2 Å, and the atoms were relaxed in the fixed cell. Each of seven unlike sites was calculated.", "Its heat of solution on Fe3 is 0.79 eV, counted from fcc Cu (space group Fm-3m). By these energies the host lies above a mixture of other phases, and so can't grow in equilibrium. The conditions that those would set stand in for its growth, with a chemical potential, counted from the element at 0 K, of 0.00 eV for Fe. The heat would be 0.93 eV on Fe5, 1.08 eV on Fe4, 1.12 eV on Fe1, 1.12 eV on Fe2, 1.76 eV on C2 and 1.77 eV on C1. None of the compounds of Cu that were calculated would form first in that growth, so the heat at saturation is the same. The higher the heat at saturation, the less dissolves. The host lies 189 meV per atom above its competing phases of other formulas, and is taken as level with them for the chemical potentials, which is a convention: setting them by the host and some of those phases could move a heat by many times that much.", "With the Cu on Fe3, relaxing moves the nearest atoms: 2 C by 0.10 Å outwards. The Cu ends 0.09 Å off the site, and as nearest neighbours has 2 C at 2.10 Å and 4 Fe at 2.48 to 2.52 Å. By the cell's stress and the host's bulk modulus, each atom of Cu would swell the crystal by 0.5 Å³, or 6% of a mean atom's volume. The Cu has next to no moment. It changes the crystal's net moment by −2.93 μB.", "On Fe5 the Cu would change the volume by +0.5 Å³, has next to no moment, and has 4 C at 2.08 to 2.58 Å and 5 Fe at 2.48 to 2.55 Å. On Fe4 it would change the volume by +0.7 Å³, has next to no moment, and has 3 C at 2.06 to 2.11 Å. On Fe1 it would change the volume by +0.8 Å³, has next to no moment, and has 3 C at 2.06 Å. On Fe2 it would change the volume by +0.5 Å³, has next to no moment, and has 3 C at 2.06 Å. On C2 it would change the volume by +12.4 Å³, has a moment of 0.22 μB along the host's, and has 8 Fe at 2.21 to 2.46 Å.", "No site between the atoms was calculated. Each cell was relaxed again after the Cu had been pushed 0.3 Å off its place, so that no symmetry could hold it. That gained no more than 0.02 eV. A lower form may still have been missed. Zero-point motion and the entropy of vibrations are left out."]}, "run_times": {"this_property": ["Choice of a supercell: 1 s on 16 vCPUs (AMD EPYC).", "r²SCAN single point, 21 runs (spin-polarised): from 69 s (80 atoms, 24 k-points) to 8.4 min (80 atoms, 245 k-points) on 16 vCPUs, summing to 68 min.", "r²SCAN single point, 3 runs (80 atoms, 245 k-points, spin-polarised): 15 to 20 min each on 32 vCPUs (Intel Xeon), summing to 54 min.", "r²SCAN relaxation in a fixed cell, 21 runs (80 atoms, 24 k-points, spin-polarised): from 1.7 min (4 steps) to 7.0 min (6 steps) on 16 vCPUs, summing to 88 min.", "Together these used 71 vCPU-hours.", "Its runs, timed or not, include those on the perfect crystal, but not any shared ones behind its elements' energies and its competing phases."]}}